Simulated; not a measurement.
{"material": "amorphous SiO₂/largely crystalline HfO₂ with an oxide layer of Ge", "family": "dipole layers between amorphous silica and largely crystalline hafnia", "design": {"dopant": "Ge", "codopant": null, "share": 50}, "added_cations_1e14_per_cm2": {"Ge": 7.26}, "method": "Learned potentials made this structure. NEP89 quenched the two films, and PET-MAD relaxed them, and then, with every mass set to 25 u, melted the middle of the stack at 5000 K, held it at 3200 K for 4.5 ps, cooled it to 1400 K in 9 ps and then to 100 K, and relaxed it. r²SCAN at 500 eV (PAW, Γ point, dipole correction) then relaxed it for up to 12 steps, towards 0.12 eV/Å. Atoms tagged 0 stayed where the potentials put them, and those tagged 2 moved as one body. The undoped stacks' and crystalline oxides' values were calculated beforehand in the DFT code, with the same PAW files. A threshold shift is the vacuum step of a blank, which is the same stack with a layer of HfO₂, less this stack's.", "check_against_measurements": "This method missed its check: for six elements, differences between mean shifts were 0.32 V off, where 0.25 was allowed and predicting no change gives 0.44. That supports a large change's direction, and not its size. The other quantities are unchecked. No measured shift was compared for Ge.", "limits": "There is no silicon channel, gate metal or fixed charge, and the layer was put at the interface by hand. The potentials have no explicit long-range electrostatics. PET-MAD's energies favour large dipoles more than r²SCAN's do, so it probably exaggerates differences between layers. The slab's free faces can set its gap. The melt's height is fixed by an assumed volume for each oxide, which the added thickness mostly repeats.", "note": "This is one small glass. Its step scatters from glass to glass by 0.6 to 1.2 V, depending on the layer, so only the mean of many is a prediction. A state's shares are as the DFT code divides it among the atoms, and another division would give other shares.", "zero_of_the_shifts": "The blank only adds HfO₂ to HfO₂, which should shift nothing, yet its vacuum step lies 0.26 ± 0.05 V from that of the stack with no layer, for an unknown cause. So the zero of these shifts is unsure by about that much, and those from the blank were mostly more negative than the measured ones.", "threshold_shift_of_all_cells_V": {"mean": 0.011, "standard_error": 0.078, "cells": 122, "mean_from_the_stack_with_no_layer": 0.277}, "r2SCAN": {"vacuum_step_hafnia_less_silica_eV": -1.608, "slab_gap_eV": 3.601, "highest_filled_state_shares": {"O": 0.96, "Si": 0.0, "Hf": 0.03, "Ge": 0.01}, "lowest_empty_state_shares": {"O": 0.42, "Si": 0.0, "Hf": 0.52, "Ge": 0.06}, "threshold_shift_V": -0.082, "largest_force_left_eV_per_angstrom": 0.107, "dopants": {"Ge": {"effective_coordination_number": 3.96, "oxygen_bond_angstrom": 1.749, "share_of_its_oxygens_on_Si": 0.28, "share_of_its_oxygens_on_Hf": 0.48}}, "Si_O_Si_bridges": 44, "oxygens_on_one_Si": 8, "O_O_bonds": 0}, "structure_from_the_learned_potentials": {"cell_angstrom": [10.5, 10.5, 29.0], "elements": "O O O O O O O O O Si O O Si Si O Si Si Si O O O O O O O Si O O O O O Si O O O O O O O O O O Si Si Si O Si O O O Si O O O Si Si O O Si Si Si O Si O Si Si O O Si O Si Si O Hf O O O O O O O Hf Hf O O O Hf Hf O Hf O O O Hf Hf O Hf O O O Hf O O O O O O Hf O O O O Hf O O Hf O Hf Hf O O O O Hf O Hf O O O O O Hf O Hf Hf O Hf Hf O Hf O Hf O O Ge O Ge Ge O O Ge O O O O O O Ge O O O O Ge O Ge Ge O O", "tags": "100100010010101110101101110110001101111000110010000000101110111110110000222121121221112121122211111112121211212221111122122112111222221221222122111111111111111111111111", "positions_angstrom": [[1.563, 1.601, 10.463], [7.977, 2.748, 6.793], [0.426, 9.484, 7.375], [2.08, 0.88, 13.092], [2.584, 2.646, 5.665], [4.185, 0.449, 6.126], [9.515, 9.741, 5.188], [1.744, 5.93, 9.837], [2.039, 4.202, 7.691], [7.746, 1.691, 7.988], [10.463, 10.042, 12.221], [6.371, 1.012, 7.531], [2.704, 1.261, 9.347], [0.568, 9.525, 5.749], [5.251, 5.699, 12.988], [5.365, 5.311, 9.575], [2.376, 7.285, 10.514], [9.56, 9.828, 8.163], [5.493, 9.459, 10.556], [1.297, 8.131, 5.251], [8.672, 6.17, 9.964], [3.917, 2.317, 9.547], [8.597, 4.931, 5.551], [9.506, 7.708, 11.814], [7.544, 1.945, 9.619], [1.837, 2.062, 12.017], [0.085, 3.268, 6.163], [7.661, 5.854, 12.34], [5.896, 6.585, 10.459], [8.351, 9.051, 7.407], [9.152, 0.88, 7.993], [5.559, 10.349, 6.784], [3.216, 2.91, 12.021], [1.229, 8.38, 10.616], [2.138, 6.81, 7.427], [3.261, 10.317, 9.691], [9.576, 9.458, 9.736], [7.317, 0.167, 11.853], [3.076, 6.825, 11.853], [9.245, 4.48, 8.135], [2.243, 1.184, 7.818], [7.773, 6.522, 7.502], [9.004, 6.213, 11.532], [6.05, 9.631, 12.048], [9.147, 3.828, 6.627], [1.614, 5.299, 5.368], [4.457, 2.851, 10.986], [8.038, 7.598, 5.166], [1.598, 0.23, 5.415], [6.657, 4.666, 8.762], [1.607, 3.85, 6.173], [4.051, 5.562, 8.685], [10.165, 6.702, 6.531], [6.602, 9.758, 5.644], [7.268, 1.695, 11.218], [1.216, 6.734, 6.092], [0.458, 10.297, 14.874], [6.468, 8.132, 12.516], [4.398, 9.222, 9.422], [2.69, 1.112, 6.248], [6.256, 6.589, 12.069], [4.896, 10.121, 13.105], [10.292, 8.911, 11.076], [3.552, 7.87, 9.576], [1.087, 10.117, 13.391], [8.066, 5.465, 8.683], [4.969, 4.325, 10.755], [1.778, 7.404, 18.29], [8.619, 6.443, 6.129], [5.19, 9.317, 8.016], [2.451, 5.576, 8.44], [8.099, 9.102, 5.795], [5.574, 3.955, 22.017], [4.105, 7.455, 23.404], [2.809, 2.208, 23.779], [6.82, 2.448, 20.222], [5.251, 9.205, 23.83], [6.844, 5.291, 20.277], [0.897, 2.488, 16.02], [8.104, 3.956, 21.827], [4.558, 6.172, 19.327], [6.691, 5.705, 22.308], [1.44, 2.208, 22.305], [1.354, 2.018, 20.262], [3.317, 6.247, 16.496], [9.267, 3.818, 14.493], [1.442, 9.207, 22.302], [5.282, 3.935, 19.777], [0.002, 2.205, 23.831], [0.373, 0.364, 19.381], [7.847, 9.588, 17.983], [2.81, 9.21, 23.777], [2.808, 5.711, 23.778], [4.104, 0.455, 23.407], [8.382, 3.974, 19.675], [4.263, 9.105, 19.558], [2.247, 3.7, 19.57], [3.082, 9.913, 15.541], [0.581, 5.265, 16.4], [8.811, 3.826, 17.066], [3.585, 0.415, 19.817], [2.854, 7.457, 21.82], [1.729, 9.482, 20.204], [5.249, 5.704, 23.83], [5.715, 9.937, 16.031], [8.059, 5.708, 23.784], [9.243, 5.862, 19.696], [4.984, 5.819, 17.313], [0.324, 3.958, 22.018], [6.897, 9.151, 20.257], [0.325, 7.457, 22.017], [0.003, 9.207, 23.83], [9.355, 7.456, 23.41], [0.282, 10.356, 17.427], [6.276, 7.365, 17.266], [0.38, 6.027, 18.476], [6.005, 4.74, 15.891], [10.072, 8.864, 16.27], [4.103, 3.954, 23.408], [8.105, 0.457, 21.825], [0.503, 3.99, 18.644], [8.061, 2.209, 23.785], [8.106, 7.456, 21.826], [1.991, 0.836, 16.341], [1.74, 5.65, 20.161], [6.692, 2.207, 22.31], [6.685, 4.043, 18.273], [9.137, 1.679, 19.333], [4.037, 2.404, 20.187], [2.854, 0.457, 21.821], [5.576, 0.457, 22.018], [9.357, 0.455, 23.408], [0.326, 0.457, 22.014], [1.44, 5.708, 22.304], [3.12, 7.544, 19.72], [5.251, 2.206, 23.834], [6.692, 9.206, 22.307], [7.493, 0.475, 19.53], [5.578, 7.456, 22.017], [9.354, 3.956, 23.411], [8.06, 9.209, 23.783], [8.4, 7.94, 19.555], [2.852, 3.957, 21.823], [0.002, 5.707, 23.832], [10.231, 3.718, 15.975], [3.874, 1.744, 16.361], [3.693, 9.271, 14.074], [1.849, 6.26, 15.584], [8.275, 2.667, 12.049], [9.566, 7.543, 17.829], [3.692, 6.335, 13.368], [9.509, 9.454, 19.962], [4.22, 7.644, 14.408], [2.166, 8.914, 13.226], [6.816, 1.916, 16.288], [3.823, 4.092, 18.321], [2.352, 0.801, 18.332], [9.564, 3.574, 12.775], [2.368, 5.46, 14.111], [0.891, 7.666, 15.434], [8.264, 8.695, 15.493], [5.582, 0.775, 18.556], [5.354, 0.994, 16.791], [5.709, 2.026, 11.542], [7.085, 3.6, 16.573], [6.943, 8.849, 16.625], [0.564, 2.775, 12.628], [10.026, 5.069, 12.001]]}, "structure_after_r2SCAN": {"cell_angstrom": [10.5, 10.5, 29.0], "elements": "O O O O O O O O O Si O O Si Si O Si Si Si O O O O O O O Si O O O O O Si O O O O O O O O O O Si Si Si O Si O O O Si O O O Si Si O O Si Si Si O Si O Si Si O O Si O Si Si O Hf O O O O O O O Hf Hf O O O Hf Hf O Hf O O O Hf Hf O Hf O O O Hf O O O O O O Hf O O O O Hf O O Hf O Hf Hf O O O O Hf O Hf O O O O O Hf O Hf Hf O Hf Hf O Hf O Hf O O Ge O Ge Ge O O Ge O O O O O O Ge O O O O Ge O Ge Ge O O", "tags": "100100010010101110101101110110001101111000110010000000101110111110110000222121121221112121122211111112121211212221111122122112111222221221222122111111111111111111111111", "positions_angstrom": [[1.571, 1.565, 10.456], [7.977, 2.748, 6.793], [0.426, 9.484, 7.375], [2.056, 0.899, 13.121], [2.584, 2.646, 5.665], [4.185, 0.449, 6.126], [9.515, 9.741, 5.188], [1.761, 5.956, 9.841], [2.039, 4.202, 7.691], [7.746, 1.691, 7.988], [10.461, 10.056, 12.251], [6.371, 1.012, 7.531], [2.716, 1.269, 9.34], [0.568, 9.525, 5.749], [5.279, 5.758, 13.013], [5.367, 5.321, 9.582], [2.397, 7.31, 10.52], [9.56, 9.828, 8.163], [5.538, 9.481, 10.551], [1.297, 8.131, 5.251], [8.678, 6.188, 9.951], [3.893, 2.366, 9.534], [8.597, 4.931, 5.551], [9.545, 7.718, 11.803], [7.549, 1.961, 9.618], [1.826, 2.042, 12.005], [0.085, 3.268, 6.163], [7.69, 5.883, 12.336], [5.911, 6.594, 10.463], [8.351, 9.051, 7.407], [9.152, 0.88, 7.993], [5.559, 10.349, 6.784], [3.197, 2.905, 12.019], [1.267, 8.422, 10.632], [2.138, 6.81, 7.427], [3.314, 10.346, 9.696], [9.599, 9.467, 9.739], [7.322, 0.216, 11.872], [3.085, 6.858, 11.872], [9.245, 4.48, 8.135], [2.243, 1.184, 7.818], [7.773, 6.522, 7.502], [9.028, 6.234, 11.514], [6.07, 9.663, 12.053], [9.147, 3.828, 6.627], [1.614, 5.299, 5.368], [4.435, 2.878, 10.98], [8.038, 7.598, 5.166], [1.598, 0.23, 5.415], [6.657, 4.666, 8.762], [1.607, 3.85, 6.173], [4.051, 5.562, 8.685], [10.165, 6.702, 6.531], [6.602, 9.758, 5.644], [7.257, 1.731, 11.217], [1.216, 6.734, 6.092], [0.446, 10.298, 14.94], [6.496, 8.164, 12.513], [4.43, 9.236, 9.433], [2.69, 1.112, 6.248], [6.284, 6.621, 12.069], [4.899, 10.135, 13.101], [10.321, 8.938, 11.087], [3.584, 7.885, 9.592], [1.061, 10.143, 13.45], [8.066, 5.465, 8.683], [4.946, 4.357, 10.776], [1.954, 7.373, 18.47], [8.619, 6.443, 6.129], [5.19, 9.317, 8.016], [2.451, 5.576, 8.44], [8.099, 9.102, 5.795], [5.753, 3.947, 22.216], [4.283, 7.447, 23.603], [2.988, 2.2, 23.978], [6.991, 2.392, 20.454], [5.43, 9.197, 24.028], [7.007, 5.267, 20.472], [1.082, 2.531, 15.927], [8.282, 3.948, 22.026], [4.683, 6.223, 19.481], [6.87, 5.697, 22.506], [1.619, 2.2, 22.503], [1.549, 2.047, 20.448], [3.434, 6.197, 16.595], [9.383, 3.87, 14.47], [1.62, 9.199, 22.501], [5.534, 3.876, 19.941], [0.181, 2.197, 24.03], [0.556, 0.418, 19.529], [7.997, 9.625, 18.125], [2.988, 9.202, 23.976], [2.986, 5.703, 23.977], [4.283, 0.447, 23.606], [8.584, 3.908, 19.923], [4.401, 9.129, 19.756], [2.498, 3.712, 19.733], [3.155, 10.023, 15.555], [0.664, 5.315, 16.408], [9.047, 3.777, 17.071], [3.72, 0.438, 19.994], [3.033, 7.449, 22.018], [1.867, 9.53, 20.381], [5.428, 5.696, 24.028], [5.816, 9.93, 16.225], [8.237, 5.7, 23.982], [9.459, 5.764, 19.819], [5.084, 5.838, 17.477], [0.503, 3.95, 22.216], [7.087, 9.144, 20.44], [0.504, 7.449, 22.215], [0.181, 9.199, 24.028], [9.534, 7.448, 23.608], [0.437, 10.425, 17.559], [6.406, 7.387, 17.491], [0.576, 5.988, 18.576], [6.205, 4.757, 16.163], [10.189, 8.925, 16.413], [4.282, 3.946, 23.606], [8.283, 0.449, 22.024], [0.937, 3.981, 18.598], [8.239, 2.201, 23.983], [8.284, 7.448, 22.024], [2.135, 0.918, 16.469], [1.889, 5.62, 20.349], [6.87, 2.199, 22.508], [7.018, 3.908, 18.499], [9.314, 1.772, 19.55], [4.216, 2.408, 20.379], [3.033, 0.449, 22.02], [5.755, 0.449, 22.216], [9.536, 0.447, 23.607], [0.504, 0.449, 22.212], [1.618, 5.7, 22.502], [3.274, 7.558, 19.916], [5.43, 2.198, 24.033], [6.871, 9.198, 22.506], [7.684, 0.456, 19.709], [5.757, 7.448, 22.215], [9.533, 3.948, 23.61], [8.239, 9.201, 23.981], [8.592, 7.938, 19.719], [3.03, 3.949, 22.022], [0.18, 5.699, 24.031], [10.395, 3.752, 15.916], [4.025, 1.759, 16.55], [3.685, 9.322, 14.086], [1.976, 6.31, 15.671], [8.224, 2.744, 12.052], [9.749, 7.571, 18.022], [3.717, 6.392, 13.385], [9.633, 9.533, 20.077], [4.2, 7.695, 14.454], [2.146, 8.94, 13.284], [6.955, 1.916, 16.424], [4.142, 4.086, 18.477], [2.502, 0.854, 18.488], [9.568, 3.601, 12.743], [2.418, 5.521, 14.169], [1.071, 7.759, 15.65], [8.372, 8.65, 15.674], [5.759, 0.804, 18.737], [5.51, 1.005, 16.97], [5.688, 2.039, 11.51], [7.301, 3.58, 16.756], [7.061, 8.849, 16.803], [0.518, 2.74, 12.547], [10.049, 5.082, 11.961]]}, "run_times": ["melt and quench of 2 cells with the learned potential PET-MAD, 64 runs (168 atoms): 2,081 to 5,471 s each on 4 vCPUs (AMD EPYC, Intel Xeon).", "r²SCAN relaxation, 127 runs (168 atoms): 105 to 749 s each on 16 vCPUs (AMD EPYC, Intel Xeon).", "HSE06 single point, 4 runs (168 atoms): 431 to 1,491 s each on 16 vCPUs (AMD EPYC, Intel Xeon)."]}